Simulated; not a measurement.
{"formula": "Ag2Au3Sb", "space_group": "Cmmm", "property": "Mössbauer parameters", "of": {"nucleus": "197Au"}, "method": {"name": "r²SCAN", "program": "dft", "known_error": "Those of linear gold(I) were 11 to 38% too small, and those of square-planar gold(III) up to 1.9 mm/s off, most of all where the measured one is near zero."}, "notes": ["Spin–orbit coupling is left out, which can move the gradients at and beside Au and Sb. In our tests it moved some heavy elements' by next to nothing, and Bi's in Bi₂Se₃ by over half."], "caution": "Some of these results are doubtful; see the notes after them.", "values": {"sites": {"Au1": {"isomer_shift_mm_per_s": null, "quadrupole_splitting_mm_per_s": 0.31, "Vzz_1e21_V_per_m2": 2.82, "asymmetry": 0.57, "Vzz_axis": "along c"}, "Au2": {"isomer_shift_mm_per_s": null, "quadrupole_splitting_mm_per_s": 0.6, "Vzz_1e21_V_per_m2": 5.46, "asymmetry": 0.48, "Vzz_axis": "along c"}}}, "structure": {"cell": {"a": 4.207, "b": 12.994, "c": 4.107}, "sites": [["Ag", "4i", 0, 0.3287, 0], ["Au", "2c", 0.5, 0, 0.5], ["Au", "4j", 0, 0.1721, 0.5], ["Sb", "2a", 0, 0, 0]], "relaxed_in": "r²SCAN", "starting_structure": "a calculated one from the Alexandria database"}, "ground_state": {"method": "r²SCAN", "program": "dft", "energy_above_hull_meV_per_atom": 87, "magnetic_order": "none"}, "notes_on_the_results": {"notes": ["The parameters are for atoms at rest. Velocities are for the γ ray of 77.3 keV. The splitting has the sign of eQVzz, for the ground level's tabulated quadrupole moment Q of +547 mb (Stone, IAEA, INDC(NDS)-0833, 2021). A site's number counts its element's sites in the structure's order.", "At Au1 the isomer shift comes out as +0.63 mm/s.", "At Au1, a coarser mesh of k-points changes the quadrupole splitting by 0.07 mm/s.", "At Au2 the isomer shift comes out as +0.42 mm/s.", "By Löwdin's projections in the DFT code, Au1's d orbitals hold 9.73 electrons, and dxy + dx²−y² − (dxz + dyz)/2 − dz² is +0.02, with z along the axis of Vzz; Au2's d orbitals hold 9.78 electrons, and dxy + dx²−y² − (dxz + dyz)/2 − dz² is 0.00, with z along the axis of Vzz. These counts move charge from anions to cations, so they compare only between sites with like neighbours, and to about 0.03 electron. A positive imbalance makes Vzz more positive, but uneven p orbitals, which aren't counted, often outweigh it.", "The isomer shift is against a source in Pt, from the density at the nucleus by a straight line that is fitted to the measured shifts of 12 sites. It misses those by nearly a fifth of their range, so the shift isn't given as a value."]}, "run_times": {"this_property": ["r²SCAN single point with electric field gradients (6 atoms, 3,600 k-points): 1.8 min on 4 vCPUs (Intel Xeon).", "r²SCAN single point with electric field gradients on a coarser k-mesh as a check (6 atoms, 1,728 k-points): 46 s on 4 vCPUs (Intel Xeon).", "r²SCAN single point (6 atoms, 768 k-points): 15 s on 4 vCPUs (AMD EPYC).", "Together these used 11 vCPU-minutes."]}}